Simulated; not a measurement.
{"formula": "CuInSnSe4", "space_group": "I-4", "property": "spin–orbit splittings at the band edges", "method": {"name": "r²SCAN with spin–orbit coupling", "program": "dft", "known_error": "In our tests on 11 semiconductors with no atom heavier than tellurium, r²SCAN's split-off energies were typically 5% under the measured ones (in Carrier and Wei, arXiv:cond-mat/0403409), while its gaps are usually too narrow, and its spin splittings have had only one test against measurement (Sakano et al., arXiv:1205.3005)."}, "notes": ["The bands, and so the gap, were made self-consistent with spin–orbit coupling, with no atom moved.", "The remaining notes are on the crystal's structure and ground state.", "r²SCAN+rVV10 puts Cu's and Ag's filled d levels too high, so such a compound's gap is typically 0.6 to 1.1 eV too narrow, and can close."], "caution": "Some of these results are doubtful; see the notes after them.", "values": {"r²SCAN_gap_without_the_coupling_eV": 0.63, "r²SCAN_gap_with_the_coupling_eV": 0.57, "valence_top_at": "Γ", "conduction_bottom_at": "Γ", "valence_split_off_energy_eV": 0.18, "valence_spin_splitting_meV": 0, "valence_spin_splitting_coefficient_α_eV_Å": 0.07, "conduction_spin_splitting_meV": 0, "conduction_spin_splitting_coefficient_α_eV_Å": 0.17}, "measured": ["Measured on CuInSnSe4 (tetragonal): band gap 0.71 eV."], "structure": {"cell": {"a": 5.715, "c": 11.284}, "sites": [["Cu", "2a", 0, 0, 0], ["In", "2b", 0, 0, 0.5], ["Sn", "2c", 0, 0.5, 0.25], ["Se", "8g", 0.2154, 0.2548, 0.8693]], "relaxed_in": "r²SCAN+rVV10", "starting_structure": "a calculated one from the Materials Project"}, "ground_state": {"method": "r²SCAN+rVV10", "program": "dft", "energy_above_hull_meV_per_atom": 14, "magnetic_order": "none"}, "notes_on_the_results": {"notes": ["r²SCAN's gap with the coupling, 0.57 eV, is well under HSE06's with spin–orbit coupling, 1.16, which can make the spin splittings many times too large.", "Without the coupling, the valence edge at Γ has three levels within 154 meV. With it, the second pair of levels there lies 66 meV lower than the first, and the third 263 meV lower. That fits one threefold level which the crystal field has split, with a split-off energy of 180 meV, though the levels' orbitals weren't examined.", "Without the coupling, the conduction edge isn't a threefold level that lies clear of the other bands, so it gets no split-off energy.", "Spins at the valence edge: the band's two branches lie within 1 meV of each other. Near Γ they part by 2αk, with a linear coefficient α of 0.07 eV Å across [0 0 1] and next to nothing along it. The two branches carry next to no spin.", "Spins at the conduction edge: the band's two branches lie within 1 meV of each other. Near Γ they part by 2αk, with a linear coefficient α of 0.17 eV Å across [0 0 1] and next to nothing along it. The spins turn the opposite way to k as k goes round the point, in Dresselhaus's pattern. Their component along any one axis makes up at most 50% of their squared length, with each direction of k weighted by its splitting squared. Rashba's pattern makes up 0% of the spins' squared length, with the same weights."]}, "run_times": {"this_property": ["r²SCAN single point, 2 runs (7 atoms): 9 s (4×4×4 k-mesh) and 17 s (200 k-points) on 4 vCPUs (AMD EPYC).", "r²SCAN single point with band energies, 2 runs (7 atoms, 128 k-points): 14 s (bands at 3 k-points) and 29 s (bands at 97 k-points) on 4 vCPUs (AMD EPYC).", "r²SCAN+SOC single point with band energies (7 atoms, 75 k-points, with a search for the band edges over many further k-points): 28 s on 16 vCPUs (AMD EPYC).", "Together these used 12 vCPU-minutes."]}}